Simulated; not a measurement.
{"formula": "Sc2Rh5B2As", "space_group": "P4/mbm", "property": "electric field gradients and quadrupole couplings", "method": {"name": "r²SCAN", "program": "dft", "known_error": "In our tests on 74 crystals, 83 quadrupole couplings of various elements lay typically 10% from the measured ones, and within 25% four times in five, though small ones can be far off."}, "notes": ["The gradients are for atoms at rest. Vzz is the tensor's principal value of largest size. A coupling is the size of eQVzz/h, for the isotope's tabulated quadrupole moment Q (Stone, IAEA, INDC(NDS)-0833, 2021). A site's number counts its element's sites in the structure's order."], "caution": "Some of these results are doubtful; see the notes after them.", "structure": {"cell": {"a": 9.124, "c": 3.184}, "sites": [["Sc", "4g", 0.174, 0.674, 0], ["Rh", "2c", 0, 0.5, 0.5], ["Rh", "8j", 0.0724, 0.2161, 0.5], ["B", "4g", 0.3764, 0.8764, 0], ["As", "2a", 0, 0, 0]], "relaxed_in": "r²SCAN", "starting_structure": "a calculated one from the Alexandria database"}, "values": {"sites": {"Sc": {"Vzz_1e21_V_per_m2": 2.12, "asymmetry": 0.96, "isotope": "45Sc", "quadrupole_coupling_size_MHz": 11.3, "highest_NQR_line_MHz": 2.18}, "Rh1": {"Vzz_1e21_V_per_m2": -7.04, "asymmetry": 0.48}, "Rh2": {"Vzz_1e21_V_per_m2": -2.72, "asymmetry": 0.47}, "B": {"Vzz_1e21_V_per_m2": -0.54, "asymmetry": 0.3, "isotope": "11B", "quadrupole_coupling_size_MHz": 0.534, "highest_NQR_line_MHz": 0.271}, "As": {"Vzz_1e21_V_per_m2": 0.71, "asymmetry": 0.0, "Vzz_axis": "along c", "isotope": "75As", "quadrupole_coupling_size_MHz": 5.36, "highest_NQR_line_MHz": 2.68}}}, "ground_state": {"method": "r²SCAN", "program": "dft", "energy_above_hull_meV_per_atom": 0, "magnetic_order": "none"}, "notes_on_the_results": {"notes": ["At As, a coarser mesh of k-points changes the gradient by 7%.", "By Löwdin's projections, As's p orbital along the axis of Vzz holds 1.15 electrons, and the two across it 1.21 each on average. These counts move charge from anions to cations, so they compare only between sites with like neighbours, and to about 0.03 electron. In our tests an imbalance of under 0.2 electron followed the gradient poorly.", "At Sc, Rh1, Rh2 and B, a coarser mesh of k-points may change the gradient by up to a quarter, or by 0.04 × 10²¹ V/m² where it is small.", "Where the asymmetry is near 1, Vzz's sign and axis say little."]}, "run_times": {"this_property": ["r²SCAN single point with electric field gradients, 2 runs (20 atoms): 18 s (324 k-points) and 22 s (700 k-points) on 16 vCPUs (AMD EPYC).", "r²SCAN single point (20 atoms, 324 k-points): 20 s on 16 vCPUs (AMD EPYC).", "Together these used 16 vCPU-minutes."]}}